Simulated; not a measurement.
{"formula": "Ba2CdGe2O7", "space_group": "P-42_1m", "property": "orbital make-up of the electronic states", "method": {"name": "r²SCAN, with Löwdin's projections of the states", "program": "our DFT code", "known_error": "In our tests on 61 crystals, our DFT code and VASP agreed within 0.05 eV on a centre and 1 point on a share nine times in ten, but another choice of orbitals often changes a share by 10 to 60% of itself, and typically moves a centre by 0.1 eV, or by 0.3 for an early metal's d and 0.7 for a metal's p."}, "notes": ["Our DFT code projects the states on free atoms' orbitals, made orthogonal by Löwdin's method, and our own script averages over energy, so counts and shares are approximate.", "A shell's centre is the mean energy of the middle 80% of its filled states, over all its element's atoms, and its marks are the means around their 10% and 90% points. Its count includes its share of the bonds, so a formally empty shell has one too.", "What a shell has below the lowest energy that is counted, as in the 2s bands of N, O and F, is left out, so its count can be short.", "In our tests against measurement (in arXiv:1505.05245 and arXiv:2007.11150), r²SCAN put the d states of Zn and Cd 1.6 to 3.2 eV too high.", "Energies are from the valence-band top, and states are counted down to −12 eV, or −17 for Ba 5p, Cd 4d and Ge 4s. A shell may have gaps between its marks, so its centre is a mean and needn't be a level. Weight in a distant band can pull a mark far out, and the centre too.", "The shares of the highest filled and the lowest empty state are means over any states that are degenerate with them. Those within 0.3 eV can differ, since a flatter band nearby can outweigh that state.", "The empty d shell of Ba is projected on for the shares, and not for the counts.", "The d shell of Ba is wide enough to take in part of the neighbours' states, so its weight in the filled states can be too high.", "These states are calculated without spin–orbit coupling, which would split Ba 5p.", "The remaining notes are on the crystal's structure and ground state.", "The gap in r²SCAN is typically 20 to 30% too narrow, by our tests."], "caution": "Some of these results are doubtful; see the notes after them.", "structure": {"cell": {"a": 8.661, "c": 5.537}, "sites": [["Ba", "4e", 0.1656, 0.6656, 0.4935], ["Cd", "2a", 0, 0, 0], ["Ge", "4e", 0.3626, 0.8626, 0.0531], ["O", "2c", 0, 0.5, 0.8338], ["O", "4e", 0.3601, 0.8601, 0.7419], ["O", "8f", 0.0773, 0.1963, 0.7904]], "relaxed_in": "r²SCAN", "starting_structure": "a calculated one from the Materials Project"}, "values": {"filled_shells": {"Ba 5p": {"electrons_per_atom": 5.9, "centre_eV": -10.09, "lower_mark_eV": -10.2, "upper_mark_eV": -9.5}, "Cd 4d": {"electrons_per_atom": 10.0, "centre_eV": -5.8, "lower_mark_eV": -6.3, "upper_mark_eV": -3.7}, "Ge 4s": {"electrons_per_atom": 0.5, "centre_eV": -6.31, "lower_mark_eV": -8.5, "upper_mark_eV": -4.4}, "Ge 4p": {"electrons_per_atom": 1.0, "centre_eV": -3.25, "lower_mark_eV": -5.6, "upper_mark_eV": -1.7}, "O 2p": {"electrons_per_atom": 5.2, "centre_eV": -1.61, "lower_mark_eV": -4.9, "upper_mark_eV": -0.3}}, "shares_within_0.3_eV_of_the_valence_band_top_percent": {"O 2p": 90, "Cd 4d": 5, "Ba 5d": 1, "the rest": 3}, "shares_within_0.3_eV_of_the_conduction_band_bottom_percent": {"O 2p": 12, "Ge 4s": 8, "Ba 5d": 2, "the rest": 78}, "shares_of_the_highest_filled_state_percent": {"O 2p": 89, "Cd 4d": 8, "the rest": 2}, "shares_of_the_lowest_empty_state_percent": {"O 2p": 9, "Ge 4s": 7, "Ba 5d": 2, "the rest": 82}}, "ground_state": {"method": "r²SCAN", "program": "our DFT code", "energy_above_hull_meV_per_atom": 0, "magnetic_order": "none"}, "notes_on_the_results": {"notes": ["The highest energy at which Ba 5p holds most of the states is −9.92 eV, and the next band begins 2.35 eV above that.", "The rest of the states lies in shells that aren't named, such as most elements' outer s, or in no orbital, as between the atoms. At the conduction-band bottom it is so large that the named shells are a poor description. Most metals' empty p shells aren't projected on, so their neighbours' counts and shares take in part of that weight."]}, "run_times": {"this_property": ["Our DFT code, r²SCAN single point with density of states, 2 runs (24 atoms, 45 k-points, 490-point k-mesh for the density of states): 83 s to 1.8 min each on 16 vCPUs (Intel Xeon).", "Of these, the runs added for the analysis of the shells (methods run: r²SCAN) used 22 vCPU-minutes.", "Of these, the runs added for the analysis of the band edges (methods run: r²SCAN) used 28 vCPU-minutes.", "A calculation may also rest on runs that weren't added for it."]}}